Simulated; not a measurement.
{"material": "amorphous SiO₂/largely crystalline HfO₂ with an oxide layer of 75% In and 25% La", "family": "dipole layers between amorphous silica and largely crystalline hafnia", "design": {"dopant": "La", "codopant": "In", "share": 75}, "added_cations_1e14_per_cm2": {"In": 5.44, "La": 1.81}, "method": "Learned potentials made this structure. NEP89 quenched the two films, and PET-MAD relaxed them, and then, with every mass set to 25 u, melted the middle of the stack at 5000 K, held it at 3200 K for 4.5 ps, cooled it to 1400 K in 9 ps and then to 100 K, and relaxed it. r²SCAN at 500 eV (PAW, Γ point, dipole correction) then relaxed it for up to 12 steps, towards 0.12 eV/Å. Atoms tagged 0 stayed where the potentials put them, and those tagged 2 moved as one body. The undoped stacks' and crystalline oxides' values were calculated beforehand in the DFT code, with the same PAW files. A threshold shift is the vacuum step of a blank, which is the same stack with a layer of HfO₂, less this stack's.", "check_against_measurements": "This method missed its check: for six elements, differences between mean shifts were 0.32 V off, where 0.25 was allowed and predicting no change gives 0.44. That supports a large change's direction, and not its size. The other quantities are unchecked. No measured shift was compared for In.", "limits": "There is no silicon channel, gate metal or fixed charge, and the layer was put at the interface by hand. The potentials have no explicit long-range electrostatics. PET-MAD's energies favour large dipoles more than r²SCAN's do, so it probably exaggerates differences between layers. The slab's free faces can set its gap. The melt's height is fixed by an assumed volume for each oxide, which the added thickness mostly repeats.", "note": "This is one small glass. Its step scatters from glass to glass by 0.6 to 1.2 V, depending on the layer, so only the mean of many is a prediction. A state's shares are as the DFT code divides it among the atoms, and another division would give other shares.", "zero_of_the_shifts": "The blank only adds HfO₂ to HfO₂, which should shift nothing, yet its vacuum step lies 0.26 ± 0.05 V from that of the stack with no layer, for an unknown cause. So the zero of these shifts is unsure by about that much, and those from the blank were mostly more negative than the measured ones. This layer's mean shift is negative from the blank and positive from the stack with no layer, so the calculation doesn't show which way it moves a threshold.", "threshold_shift_of_all_cells_V": {"mean": -0.252, "standard_error": 0.069, "cells": 127, "mean_from_the_stack_with_no_layer": 0.016}, "r2SCAN": {"vacuum_step_hafnia_less_silica_eV": -1.122, "slab_gap_eV": 3.096, "highest_filled_state_shares": {"Si": 0.0, "O": 0.95, "Hf": 0.04, "In": 0.0, "La": 0.0}, "lowest_empty_state_shares": {"Si": 0.02, "O": 0.56, "Hf": 0.04, "In": 0.36, "La": 0.02}, "threshold_shift_V": -0.79, "largest_force_left_eV_per_angstrom": 0.117, "dopants": {"In": {"effective_coordination_number": 4.94, "oxygen_bond_angstrom": 2.161, "share_of_its_oxygens_on_Si": 0.41, "share_of_its_oxygens_on_Hf": 0.55}, "La": {"effective_coordination_number": 5.4, "oxygen_bond_angstrom": 2.478, "share_of_its_oxygens_on_Si": 0.45, "share_of_its_oxygens_on_Hf": 0.64}}, "Si_O_Si_bridges": 43, "oxygens_on_one_Si": 10, "O_O_bonds": 0}, "structure_from_the_learned_potentials": {"cell_angstrom": [10.5, 10.5, 29.0], "elements": "Si Si O O O O Si Si O Si Si Si O O Si O O O O O Si Si Si O Si Si O O Si Si O Si O O O O O Si Si O O O O O O O O O O O Si O Si O O O Si O O O Si O O O O O O O O Si Si O O O O O O O O Hf Hf O Hf Hf O O Hf O O Hf Hf O O O Hf O O O O O O O Hf O O Hf Hf Hf Hf O O Hf Hf O O O Hf Hf O O O O O O Hf O O Hf Hf O O O O Hf O O Hf O O O Hf O Hf O O O O O O O O O In O In La In In In O O In La O", "tags": "01010001011101111101010101100000111011110001101110110101101000011001101012222211222222211221121212121111111222211221222111212212121221111122111111111111111111111111", "positions_angstrom": [[0.085, 1.847, 6.328], [0.965, 8.025, 9.312], [5.733, 1.923, 8.991], [1.755, 3.108, 14.412], [9.48, 2.924, 5.697], [9.494, 8.159, 6.268], [8.336, 3.964, 6.324], [1.475, 7.894, 12.212], [6.788, 7.422, 6.039], [3.802, 1.796, 11.216], [6.965, 1.214, 9.803], [5.036, 9.602, 10.61], [6.843, 3.628, 5.75], [2.584, 6.726, 11.883], [3.887, 6.001, 12.546], [2.541, 1.981, 12.193], [6.608, 4.129, 12.285], [8.487, 8.957, 13.515], [8.656, 5.58, 6.22], [9.129, 4.159, 12.931], [0.212, 9.227, 6.62], [10.045, 3.308, 11.894], [4.4, 2.756, 8.596], [10.061, 1.8, 12.515], [8.275, 7.118, 6.7], [8.696, 6.974, 9.763], [1.219, 8.662, 10.797], [4.267, 8.167, 5.257], [3.259, 9.254, 6.007], [3.869, 7.798, 8.376], [1.657, 8.867, 5.896], [5.261, 3.991, 6.011], [7.044, 2.026, 13.97], [7.734, 5.781, 10.381], [10.455, 7.366, 12.694], [4.216, 2.88, 5.386], [5.291, 6.147, 11.703], [7.886, 8.423, 15.007], [6.857, 5.626, 11.769], [3.698, 2.965, 10.044], [1.594, 2.156, 5.779], [10.28, 0.24, 6.132], [2.362, 7.375, 8.804], [4.667, 8.275, 9.716], [2.075, 8.711, 13.484], [8.092, 7.309, 8.321], [8.357, 1.392, 9.025], [3.906, 0.314, 10.552], [5.016, 2.032, 12.263], [3.715, 9.208, 7.578], [6.534, 2.525, 12.5], [8.619, 8.146, 10.91], [5.203, 6.975, 5.936], [7.326, 1.836, 11.273], [8.313, 3.641, 7.905], [7.784, 6.552, 12.804], [8.869, 7.768, 12.466], [0.012, 2.103, 7.93], [10.315, 6.845, 9.48], [4.516, 6.73, 7.376], [3.172, 1.799, 6.056], [5.078, 5.465, 5.311], [3.427, 1.845, 7.667], [1.015, 4.034, 11.978], [9.693, 3.355, 10.257], [3.462, 0.288, 5.5], [4.916, 3.97, 7.623], [5.206, 9.207, 12.154], [6.442, 10.189, 10.016], [9.313, 2.744, 8.798], [2.189, 3.42, 12.892], [0.502, 9.185, 8.238], [0.732, 2.246, 16.758], [4.279, 4.296, 21.93], [1.802, 2.541, 23.688], [4.611, 6.046, 23.742], [9.861, 2.539, 23.742], [1.802, 6.044, 23.688], [8.229, 2.602, 19.946], [9.422, 6.096, 18.491], [3.168, 9.543, 22.215], [7.051, 9.545, 23.686], [5.756, 7.792, 23.316], [0.505, 4.288, 23.317], [4.279, 0.794, 21.931], [1.751, 7.794, 21.729], [0.504, 7.79, 23.316], [2.84, 7.774, 18.039], [0.233, 7.59, 17.789], [0.507, 0.789, 23.318], [8.419, 9.542, 22.215], [0.35, 6.097, 19.912], [5.649, 6.125, 19.754], [9.531, 0.79, 21.93], [4.262, 2.536, 18.315], [7.001, 7.79, 21.729], [2.8, 4.168, 18.219], [1.802, 9.541, 23.688], [0.456, 2.412, 19.513], [7.053, 6.045, 23.689], [5.703, 2.463, 19.832], [2.803, 9.479, 20.167], [6.758, 4.295, 19.601], [6.024, 1.591, 17.485], [3.496, 2.539, 16.343], [1.528, 7.88, 19.575], [1.441, 4.254, 19.682], [3.168, 6.045, 22.215], [5.754, 0.792, 23.317], [4.61, 9.542, 23.742], [7.049, 2.541, 23.687], [4.075, 5.956, 18.366], [9.558, 9.437, 17.637], [9.862, 6.04, 23.74], [1.751, 4.292, 21.732], [8.786, 2.9, 15.976], [8.418, 2.539, 22.216], [8.418, 6.04, 22.214], [4.608, 2.546, 23.743], [8.25, 7.815, 18.143], [2.959, 2.499, 20.078], [6.266, 8.209, 14.921], [9.529, 4.288, 21.931], [0.442, 9.73, 19.204], [3.168, 2.545, 22.215], [7.001, 0.792, 21.73], [0.255, 4.508, 17.933], [5.753, 4.294, 23.318], [9.52, 2.74, 17.994], [6.998, 4.294, 21.732], [8.155, 6.068, 20.093], [1.751, 0.795, 21.73], [9.529, 7.791, 21.928], [6.825, 7.885, 19.563], [8.751, 0.8, 18.106], [2.868, 6.044, 20.038], [7.078, 0.867, 19.46], [3.132, 0.63, 18.15], [4.28, 7.794, 21.928], [9.861, 9.54, 23.742], [1.748, 0.734, 19.688], [3.559, 9.629, 15.731], [1.843, 4.012, 16.248], [8.062, 9.573, 20.115], [3.468, 4.463, 12.857], [5.357, 4.299, 18.002], [5.39, 7.367, 17.51], [3.344, 5.7, 16.311], [4.144, 6.797, 13.968], [0.548, 5.412, 15.439], [8.732, 7.087, 15.402], [5.785, 9.644, 19.092], [2.219, 0.819, 16.178], [6.802, 4.819, 15.301], [6.645, 2.861, 15.957], [9.386, 1.129, 14.469], [4.315, 8.937, 13.896], [8.968, 5.062, 14.764], [4.325, 9.296, 17.704], [8.195, 4.422, 18.112], [8.321, 9.672, 15.952], [5.442, 6.317, 15.613], [1.551, 7.535, 15.747], [0.54, 9.913, 16.209]]}, "structure_after_r2SCAN": {"cell_angstrom": [10.5, 10.5, 29.0], "elements": "Si Si O O O O Si Si O Si Si Si O O Si O O O O O Si Si Si O Si Si O O Si Si O Si O O O O O Si Si O O O O O O O O O O O Si O Si O O O Si O O O Si O O O O O O O O Si Si O O O O O O O O Hf Hf O Hf Hf O O Hf O O Hf Hf O O O Hf O O O O O O O Hf O O Hf Hf Hf Hf O O Hf Hf O O O Hf Hf O O O O O O Hf O O Hf Hf O O O O Hf O O Hf O O O Hf O Hf O O O O O O O O O In O In La In In In O O In La O", "tags": "01010001011101111101010101100000111011110001101110110101101000011001101012222211222222211221121212121111111222211221222111212212121221111122111111111111111111111111", "positions_angstrom": [[0.085, 1.847, 6.328], [0.965, 8.014, 9.275], [5.733, 1.923, 8.991], [1.598, 3.057, 14.327], [9.48, 2.924, 5.697], [9.494, 8.159, 6.268], [8.336, 3.964, 6.324], [1.551, 7.882, 12.105], [6.788, 7.422, 6.039], [3.807, 1.787, 11.178], [6.973, 1.157, 9.732], [5.085, 9.598, 10.529], [6.843, 3.628, 5.75], [2.652, 6.716, 11.766], [3.934, 6.02, 12.503], [2.576, 1.984, 12.194], [6.764, 4.04, 12.096], [8.565, 8.88, 13.408], [8.656, 5.58, 6.22], [9.243, 3.86, 13.01], [0.212, 9.227, 6.62], [10.13, 3.247, 11.782], [4.4, 2.756, 8.596], [10.233, 1.692, 12.211], [8.275, 7.118, 6.7], [8.738, 6.939, 9.718], [1.22, 8.675, 10.735], [4.267, 8.167, 5.257], [3.259, 9.254, 6.007], [3.869, 7.798, 8.376], [1.657, 8.867, 5.896], [5.261, 3.991, 6.011], [7.009, 2.056, 13.9], [7.781, 5.746, 10.314], [10.551, 7.333, 12.616], [4.216, 2.88, 5.386], [5.36, 6.061, 11.672], [7.911, 8.552, 14.906], [6.926, 5.57, 11.698], [3.682, 2.972, 10.031], [1.594, 2.156, 5.779], [10.28, 0.24, 6.132], [2.362, 7.375, 8.804], [4.658, 8.241, 9.722], [2.162, 8.767, 13.313], [8.092, 7.309, 8.321], [8.375, 1.388, 8.997], [3.94, 0.306, 10.52], [5.013, 2.073, 12.21], [3.715, 9.208, 7.578], [6.553, 2.473, 12.4], [8.661, 8.111, 10.852], [5.203, 6.975, 5.936], [7.322, 1.646, 11.255], [8.313, 3.641, 7.905], [7.962, 6.418, 12.738], [8.97, 7.716, 12.382], [0.012, 2.103, 7.93], [10.348, 6.803, 9.424], [4.516, 6.73, 7.376], [3.172, 1.799, 6.056], [5.078, 5.465, 5.311], [3.427, 1.845, 7.667], [1.061, 4.05, 11.87], [9.678, 3.433, 10.206], [3.462, 0.288, 5.5], [4.916, 3.97, 7.623], [5.368, 9.269, 12.066], [6.449, 10.126, 9.808], [9.313, 2.744, 8.798], [2.187, 3.433, 12.84], [0.502, 9.185, 8.238], [0.836, 2.694, 16.849], [4.158, 4.863, 21.581], [1.682, 3.108, 23.339], [4.491, 6.613, 23.393], [9.741, 3.106, 23.394], [1.682, 6.61, 23.34], [8.122, 3.138, 19.607], [9.267, 6.669, 18.059], [3.048, 10.11, 21.866], [6.931, 10.111, 23.338], [5.636, 8.359, 22.968], [0.384, 4.855, 22.969], [4.158, 1.361, 21.582], [1.631, 8.36, 21.38], [0.384, 8.356, 22.967], [2.741, 8.313, 17.748], [0.14, 8.175, 17.456], [0.387, 1.356, 22.969], [8.299, 10.109, 21.866], [0.188, 6.685, 19.531], [5.505, 6.631, 19.52], [9.411, 1.357, 21.581], [4.181, 3.071, 18.036], [6.881, 8.356, 21.38], [2.72, 4.697, 18.0], [1.682, 10.108, 23.339], [0.312, 3.063, 19.377], [6.932, 6.611, 23.34], [5.611, 3.056, 19.514], [2.685, 10.074, 19.809], [6.665, 4.858, 19.266], [5.923, 2.0, 17.251], [3.53, 3.13, 16.043], [1.395, 8.48, 19.254], [1.271, 4.891, 19.375], [3.047, 6.612, 21.866], [5.634, 1.359, 22.968], [4.49, 10.109, 23.393], [6.929, 3.108, 23.338], [3.952, 6.509, 18.138], [9.484, 9.992, 17.352], [9.742, 6.607, 23.391], [1.631, 4.859, 21.383], [8.8, 3.318, 15.762], [8.298, 3.106, 21.867], [8.298, 6.607, 21.866], [4.488, 3.112, 23.394], [8.146, 8.408, 17.855], [2.889, 2.983, 19.741], [6.303, 8.342, 14.78], [9.408, 4.855, 21.582], [0.336, 10.307, 18.903], [3.048, 3.111, 21.866], [6.881, 1.358, 21.382], [0.161, 5.068, 17.568], [5.633, 4.86, 22.97], [9.442, 3.26, 17.798], [6.878, 4.86, 21.383], [8.029, 6.621, 19.712], [1.631, 1.361, 21.381], [9.409, 8.358, 21.579], [6.69, 8.412, 19.235], [8.641, 1.334, 17.767], [2.704, 6.624, 19.736], [6.964, 1.382, 19.136], [3.075, 1.172, 17.785], [4.16, 8.361, 21.579], [9.741, 10.106, 23.393], [1.637, 1.352, 19.306], [3.551, 10.078, 15.415], [1.8, 4.416, 16.072], [7.963, 10.129, 19.772], [3.439, 4.509, 12.917], [5.275, 4.877, 17.649], [5.316, 7.878, 17.314], [3.208, 6.211, 16.118], [4.229, 6.922, 13.824], [0.612, 5.687, 15.035], [8.687, 7.203, 15.486], [5.656, 10.176, 18.833], [2.198, 1.348, 15.777], [6.718, 5.032, 14.942], [6.616, 3.138, 15.699], [9.419, 1.451, 14.237], [4.392, 9.076, 13.77], [8.975, 5.209, 14.601], [4.213, 9.843, 17.424], [8.106, 4.944, 17.781], [8.316, 9.94, 15.647], [5.441, 6.51, 15.541], [1.504, 7.891, 15.506], [0.45, 10.526, 15.87]]}, "run_times": ["melt and quench of 2 cells with the learned potential PET-MAD, 64 runs (164 atoms): 2,007 to 5,425 s each on 4 vCPUs (AMD EPYC, Intel Xeon).", "r²SCAN relaxation, 127 runs (164 atoms): 134 to 1,088 s each on 16 vCPUs (AMD EPYC, Intel Xeon).", "HSE06 single point, 4 runs (164 atoms): 428 to 749 s each on 16 vCPUs (AMD EPYC)."]}